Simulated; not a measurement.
{"molecule": "BH(OH)2", "what": "The cross section and rate for the ionisation of dihydroxyborane by electrons, with its polarisability, in the gas", "formula": "H3BO2", "ligands": {"OH": "hydroxo"}, "about": "Each species is calculated as one molecule in vacuum, in its lowest form found. Molecules are chosen to fill series, and some have never been made.", "series": ["The ions of MH(OH)2, in the gas", "The ions of B(OH)2X, in the gas", "The ions of BHX2, in the gas", "The ions of BH₃₋ₙ(OH)ₙ, in the gas", "The ions of BH(OH)ₙ, in the gas"], "method": {"structure": "The lowest form found of the neutral, a singlet, from starts that the learned potential OrbMol-v2 proposed. It was relaxed in ωB97X-D3(BJ), in PySCF.", "cross_section": "The binary-encounter-Bethe (BEB) model of Kim and Rudd (Phys. Rev. A 50, 3954), a formula with no fitted constant, on the binding and kinetic energies of Hartree–Fock orbitals from PySCF 2.15.1. Those are in def2-TZVP. The level with the largest share (99%) of the orbital that ωB97X-D3(BJ)'s ion lacks is moved to ωB97M-V's vertical ionisation energy, as is any that lies above that, and the others keep Hartree–Fock's energies, which are often too deep. The rates depend strongly on those levels, so they're rougher than the peak. It's the total over all the ions that a collision gives, but leaves out excitation followed by autoionisation. Orbitals of like energies are listed together.", "on_G₀W₀'s_levels": "The same sum, on ωB97X-D3(BJ)'s orbitals in that basis, with their binding energies from PySCF's G₀W₀ (density-fitted, by analytic continuation), and with no level moved. Each estimates a band of the photoelectron spectrum, without spin–orbit coupling, though beyond about 20 eV a real band often breaks up into satellites. Levels that DFT puts deeper than 40 eV only keep DFT's energies, and are marked so. A level's make-up is Löwdin's, in the free atoms' orbitals.", "dipole_and_polarisability": "ωB97M-V without its VV10 term, in PySCF, with all electrons in x2c-TZVPPall and diffuse functions. The polarisability is the electronic part alone, from the dipole in small static fields."}, "checks_against_measurements": ["On 13 measured peak cross sections of main-group molecules (etchants, CO2 and halides of Si, Ga, Ge and Sn), BEB on Hartree–Fock's levels is off by a mean of 1.54 Å² (20.6%), and it misses the limits that were set beforehand (20% in values, 50% in their differences, and 85% of those with the right sign). Its mean signed error is -9.8%, and its largest is 3.71 Å². Its differences between related molecules are 38% off, and 10 of the 11 that are clearly not zero have the right sign. On those 13, BEB on G₀W₀'s levels is off by 22.7%, and misses the limits too. On 7 more (alcohols, oxides of nitrogen and C2H2), which are too few to judge, the two are off by 12.5% and 20.6%, or 16.1% and 19.5% with a rough value for SiMe4.", "The rates, and the cross sections away from the peak, aren't checked.", "On 240 measured photoelectron bands up to 20 eV, of 50 small closed-shell molecules with no metal (matched in order), G₀W₀ is off by a mean of 0.24 eV (1.6%) and at most 1.0 eV, which passes the limit of 3% that was set beforehand. On 58 measured first bands of closed shells, many with heavy atoms, G₀W₀ is off by a mean of 0.15 eV (1.3%) and at most 0.5 eV, which passes the limit of 3% that was set beforehand. Radicals' aren't checked.", "On 16 measured polarisabilities (of hydrides, halides, three metallocenes and OsO4), ωB97M-V is off by a mean of 0.31 Å³ (3.6%), which passes the limit of 6% that was set beforehand, as do its trends. It had no case like this one, so this counts as unchecked."], "vertical_ionisation_energy_eV": {"ωB97M-V": 12.28, "PBE0-D3(BJ)": 12.08, "r²SCAN-D4": 11.89, "B2GP-PLYP-D3(BJ)": 12.38, "CCSD(T)": 12.46}, "Hartree–Fock_orbitals_[binding_eV,kinetic_eV,electrons]": [[13.7, 38.9, 2], [13.7, 61.7, 2, "moved to the ionisation energy"], [15.4, 63.7, 2], [15.6, 52.1, 2], [17.3, 49.1, 2], [20.0, 48.9, 2], [21.0, 52.0, 2], [36.7, 74.3, 2], [37.7, 70.6, 2], [208.0, 296.6, 2], [559.8, 794.4, 4]], "BEB_cross_section_Å²": {"15 eV": 0.221, "20 eV": 1.11, "30 eV": 2.89, "50 eV": 4.6, "70 eV": 5.2, "100 eV": 5.34, "200 eV": 4.57, "500 eV": 2.85, "1000 eV": 1.77}, "its_peak": {"eV": 93, "Å²": 5.35}, "BEB_rate_coefficient_for_Maxwellian_electrons_m³_per_s": {"kT = 2 eV": {"value": 3.4e-17, "with_the_methods'_highest_and_lowest_ionisation_energies": [3.2e-17, 3.9e-17]}, "kT = 3 eV": {"value": 4.3e-16, "with_the_methods'_highest_and_lowest_ionisation_energies": [4.2e-16, 4.7e-16]}, "kT = 5 eV": {"value": 4e-15, "with_the_methods'_highest_and_lowest_ionisation_energies": [3.9e-15, 4.2e-15]}, "kT = 10 eV": {"value": 2.7e-14, "with_the_methods'_highest_and_lowest_ionisation_energies": [2.7e-14, 2.8e-14]}}, "on_G₀W₀'s_levels": {"G₀W₀_levels_[binding_eV,kinetic_eV,electrons,make-up]": [[12.5, 63.5, 2, "99% O 2p"], [12.9, 43.7, 2, "44% O 2p, 35% H 1s"], [14.0, 65.4, 2, "88% O 2p"], [14.4, 51.1, 2, "79% O 2p"], [15.9, 46.3, 2, "54% O 2p"], [18.9, 50.3, 2, "67% O 2p"], [19.7, 52.7, 2, "68% O 2p"], [32.0, 75.1, 2, "71% O 2s"], [32.9, 71.0, 2, "67% O 2s"], [187.4, 296.1, 2, "99% B 1s", "DFT's"], [523.3, 793.8, 4, "100% O 1s", "DFT's"]], "BEB_cross_section_Å²": {"15 eV": 0.314, "20 eV": 1.41, "30 eV": 3.32, "50 eV": 5.16, "70 eV": 5.77, "100 eV": 5.87, "200 eV": 4.98, "500 eV": 3.08, "1000 eV": 1.91}, "its_peak": {"eV": 90, "Å²": 5.89}, "BEB_rate_coefficient_for_Maxwellian_electrons_m³_per_s": {"kT = 2 eV": 4.4e-17, "kT = 3 eV": 5.5e-16, "kT = 5 eV": 4.9e-15, "kT = 10 eV": 3.2e-14}, "agreement": "Its first level, at 12.49 eV, is 2% above ωB97M-V's vertical ionisation energy. Its peak is 10% above that on Hartree–Fock's levels, and its rate at kT = 3 eV is 27% above theirs."}, "in_ωB97M-V": {"dipole_moment_D": 1.53, "mean_polarisability_Å³": 3.72}, "atoms_in_ωB97X-D3(BJ)_Å": "B 0.000 0.000 0.000; H 0.151 -1.168 0.219; O 0.656 0.643 -1.016; H 1.235 0.067 -1.519; O -0.853 0.706 0.790; H -0.905 1.633 0.532", "run_times": ["ωB97X-D3(BJ) relaxations of a neutral species, with its vibrations, and its single points in four functionals and with spin–orbit coupling, and its ions at that structure, its Hartree–Fock orbitals and its dipole in small fields, in PySCF (6 atoms): 279 s on 4 vCPUs (AMD EPYC).", "ωB97X-D3(BJ) single points of a neutral and its cation, with the neutral's Hartree–Fock orbitals and G0W0 levels, in PySCF (6 atoms): 12 s on 4 vCPUs (AMD EPYC)."]}